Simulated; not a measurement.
{"formula": "Pm3FeO6", "space_group": "Cmc2_1", "property": "magnetic ground state among collinear orders", "method": {"name": "r²SCAN+U (U = 2.5 eV on Fe)", "program": "our DFT code", "known_error": "On oxides and halides with a U in our tests, it told rightly whether a magnet has a net moment or is an antiferromagnet in 158 of 184, missed measured ordered moments by 0.3 μB on average, and gave an order to 10 of 11 that really have none. Its competing phases and elements may have used any of our builds. Put on one zero, their energies agreed within 0.13 meV per atom in nine of ten, but about one magnetic run in fifty ended in another state."}, "notes": ["The moments are spins alone, and a site's is that within a sphere whose radius is about 0.4 of its atom's shortest bond.", "A label such as O1 counts that element's sites, in the structure's order.", "Pm is calculated as trivalent, with its 4f electrons held in the core, so their moment and levels are left out. Its PAW file is pslibrary's, regenerated with an added f projector that was set by agreement with VASP.", "In our tests on oxides, the gap in r²SCAN with a U missed measured ones by 0.5 eV on average, and was about as often too wide as too narrow."], "caution": "Some of these results are doubtful; see the notes after them.", "structure": {"cell": {"a": 9.141, "b": 11.462, "c": 5.594}, "sites": [["Pm", "4a", 0, 0.1037, 0], ["Pm", "8b", 0.1926, 0.3941, 0.0446], ["Fe", "4a", 0, 0.3081, 0.5761], ["O", "4a", 0, 0.2839, 0.2421], ["O", "4a", 0, 0.4593, 0.7183], ["O", "8b", 0.1553, 0.2387, 0.7492], ["O", "8b", 0.1599, 0.0138, 0.2733]], "relaxed_in": "r²SCAN+U (U = 2.5 eV on Fe)", "starting_structure": "a calculated one from the Alexandria database"}, "values": {"magnetic_order_without_4f_moments": "ferromagnetic", "kind_of_order_is_decided_in_this_method": true, "net_moment_without_4f_moments_μB_per_formula_unit": 5.0, "magnetisation_without_4f_moments_T": 0.4, "site_moments_without_4f_moments_μB": {"Fe": 3.74, "O1": 0.14, "O2": 0.18, "O3": 0.18}, "list_of_orders": [{"order": "parallel spins", "energy_meV_per_magnetic_atom": 0}, {"order": "spins opposed in none of the Fe–Fe pairs at 5.21 Å, half at 5.52 Å and half at 7.33 Å", "energy_meV_per_magnetic_atom": 0.8}, {"order": "spins opposed in 1/4 of the Fe–Fe pairs at 5.21 Å, 1/4 at 5.52 Å and 1/4 at 7.33 Å", "energy_meV_per_magnetic_atom": 1.3}, {"order": "spins opposed in none of the Fe–Fe pairs at 5.21 Å, all at 5.52 Å and all at 7.33 Å", "energy_meV_per_magnetic_atom": 1.7}, {"order": "spins opposed in all of the Fe–Fe pairs at 5.21 Å, none at 5.52 Å and all at 7.33 Å", "energy_meV_per_magnetic_atom": 2.6}]}, "ground_state": {"method": "r²SCAN+U", "program": "our DFT code", "energy_above_hull_meV_per_atom": 9}, "notes_on_the_results": {"notes": ["By their coarse meshes of k-points, the list's energies can be several meV off.", "This is the lowest state found from 11 collinear starts. The list's distances and energies, per Fe, are from rougher runs with fewer k-points, on the structure relaxed from parallel spins. With the full k-points, and relaxed only where that promised a gain, the best other state lies 0.8 meV per Fe higher. The list leaves out further states, from +2.7 up."]}}